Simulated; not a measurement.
{"formula": "Rb2PO3F", "space_group": "Pnma", "property": "lattice thermal conductivity", "of": {"temperature_K": 600}, "method": {"name": "the phonons' Boltzmann equation with three-phonon, four-phonon and isotope scattering, and wave-like tunnelling between branches, on forces from r²SCAN", "program": "The DFT code, phono3py 4.13 and FourPhonon 1.3, with our own scripts for the force constants", "known_error": "In our tests near 300 K, some in PBEsol, crystals that were too anharmonic for this method or had imaginary modes came out at 0.3 to 4 times the measured value."}, "notes": ["An element's sites are numbered in the order in which the structure lists them.", "Wavevectors q are in the reciprocal axes of the conventional cell.", "The remaining notes are on the crystal's structure and ground state.", "The gap in r²SCAN is typically 20 to 30% too narrow, by our tests."], "caution": "Some of these results are doubtful; see the notes after them.", "structure": {"cell": {"a": 7.898, "b": 6.116, "c": 10.511}, "sites": [["Rb", "4c", 0.0037, 0.25, 0.2158], ["Rb", "4c", 0.1713, 0.25, 0.5796], ["P", "4c", 0.2421, 0.25, 0.9158], ["O", "4c", 0.3068, 0.25, 0.0511], ["O", "8d", 0.2251, 0.5417, 0.343], ["F", "4c", 0.0346, 0.25, 0.933]], "relaxed_in": "r²SCAN", "starting_structure": "a measured one from the Crystallography Open Database"}, "values": {"conductivity_W_per_m_K": null}, "ground_state": {"method": "r²SCAN", "program": "dft", "energy_above_hull_meV_per_atom": 0, "magnetic_order": "none"}, "notes_on_the_results": {"notes": ["The conductivity isn't settled, since the calculation gives its phonons a mean width of 62.3% of their frequencies, counting none as over 100%, which is too wide for the method, whose limit is 8%. That width may be the method's error, since the crystal has stiff bonds, with phonons up to 1217 cm⁻¹, and where such bonds swing, as in a molecular ion, this method can overstate four-phonon scattering. Without four-phonon scattering, whose calculated rates are unsure once they are so high, the mean width would be 7.4%. The fitted force constants give no imaginary phonon.", "The solution itself came to 0.96 W/(m K), as a mean over directions. That and the figures below may be far off, and count as no values. In our tests, crystals that were too anharmonic mostly came out at 0.4 to 0.9 times their measured conductivities, but CuI at 4 times. The force constants were fitted to the forces in 50 randomly displaced supercells, with Born charges found by perturbation theory with r²SCAN.", "By direction, the solution came to 0.59 W/(m K) along a, 1.22 along b and 1.08 along c.", "The heat capacity is 2.06 MJ/(m³ K). In displacements as large as classical thermal motion's, the cubic forces are 23% of the harmonic ones. The strongest bonds set that figure, which says little of a loosely held atom. Over all the modes, most of which carry little heat, the phonons' widths are on average 62.3% of their frequencies, and would be 7.4% without four-phonon scattering. Four-phonon collisions make 76% of the scattering of those that carry the heat.", "Half of the heat is carried by phonons below 57 cm⁻¹, and nine tenths below 528, in a spectrum that reaches 1217 and whose widest gap runs from 713 to 997. Half is carried by free paths of over 0.16 nm, in modes that hold 2.4% of the heat capacity. Half is carried by phonons that are faster than 1.6 km/s, and half by those that live longer than 0.13 ps. These medians follow whichever modes still carry the heat, so more scattering can raise them. Those figures are of the mean over directions. In the worst one, half of the heat is carried by modes that hold 1.6% of the heat capacity, and the carriers' velocities have a median component that way of 1.2 km/s, and their lifetimes a median of 0.11 ps. In the best, those are 2.4%, 1.0 km/s and 0.09 ps.", "By frequency, in steps of 100 cm⁻¹ from zero, the shares of the heat are 63, 20, 0, 3, 0, 5 and 6%, with 3% above 700. By branch, counted from the lowest at each wavevector, the first 6 carry 6, 12, 5, 19, 1 and 5%, and the other 78 together 51%.", "These are the 8 modes with the largest shares of the heat on this mesh of 175 wavevectors, each with its number of equivalent wavevectors, its frequency, speed and lifetime, and their joint share: branch 4 at q = (0, 0, 1/5), ×2, 25 cm⁻¹, 3.8 km/s, 1.9 ps, 14.4%; branch 2 at q = (1/5, 1/7, 0), ×4, 24 cm⁻¹, 2.0 km/s, 0.56 ps, 2.8%; branch 6 at q = (0, 0, 2/5), ×2, 48 cm⁻¹, 3.3 km/s, 0.43 ps, 2.2%; branch 2 at q = (1/5, 1/7, 1/5), ×8, 26 cm⁻¹, 1.9 km/s, 0.23 ps, 1.8%; branch 4 at q = (1/5, 0, 0), ×2, 32 cm⁻¹, 3.6 km/s, 0.16 ps, 1.7%; branch 2 at q = (0, 1/7, 1/5), ×4, 20 cm⁻¹, 1.9 km/s, 0.36 ps, 1.6%; branch 4 at q = (1/5, 0, 1/5), ×4, 38 cm⁻¹, 3.2 km/s, 0.11 ps, 1.4%; branch 2 at q = (0, 1/7, 0), ×2, 14 cm⁻¹, 1.9 km/s, 0.50 ps, 1.4%. The modes nearest Γ also stand for the longer waves that the mesh misses, so their shares, and those of the lowest frequencies, depend on the mesh. The four-phonon rates are sampled at random, so the lifetime and share of a mode that is scattered mostly that way can be far off.", "It would be 54% higher without four-phonon scattering, the same with one isotope of each element, and the same by relaxation times. Tunnelling between modes gives 97% of it, or 0.93 W/(m K), which is left out of the shares of the heat above. In grains of 100 nm, whose walls scatter every phonon, it is 0.96 W/(m K), or 100% as much. That includes 0.93 W/(m K) of tunnelling, which was calculated again with the walls' scattering added to the modes' widths. Of the heat in those grains, tunnelling aside, half is carried below 58 cm⁻¹ and nine tenths below 528, and the lowest three branches carry 24%. With tunnelling, the conductivity within such a grain is 0.59 W/(m K) along a, 1.22 along b and 1.08 along c. Tunnelling isn't calculated again for the mean values without four-phonon scattering and with one isotope of each element, but is held at 0.93 W/(m K).", "By the fitted force constants, the lowest optical mode at Γ is 23 cm⁻¹, moving the atoms mostly along b, with 42% of its kinetic energy on Rb (29% on Rb1 and 13% on Rb2), 36% on F and 20% on O (19% on O2); and the lowest mode of the waves that double the cell, at q = (0, 0, 1/2), is 20 cm⁻¹, moving the atoms mostly along b, with 53% of its kinetic energy on Rb (29% on Rb1 and 24% on Rb2), 20% on F and 19% on O (16% on O2). Under 40 cm⁻¹ the fit can be off by tens of cm⁻¹, and can hide a weak instability. A mode can be low because its atoms are heavy, so these shares needn't show which atom is held most loosely.", "At 600 K its phonons are strongly damped. Heat then also shifts their frequencies, which is left out, and can change the value by a third or more. The widths and the four-phonon share may be too high, and the conductivity too low, since the crystal has stiff bonds, with phonons up to 1217 cm⁻¹, and where such bonds swing, as in a molecular ion, this method can overstate four-phonon scattering.", "A separate calculation of its harmonic spectrum, by frozen waves, found no imaginary mode at its own wavevectors."]}, "run_times": {"this_property": ["Drawing of randomly displaced supercells: 2 s on 4 vCPUs (AMD EPYC).", "r²SCAN single point, 54 runs: from 8 s (112 atoms, 2 k-points) to 41 s (140 atoms, 6 k-points) on 16 vCPUs, summing to 15 min.", "r²SCAN DFPT permittivity and Born charges with their ground state (28 atoms, 24 k-points, further k-points of its own for the field's response): 27 s on 16 vCPUs (AMD EPYC).", "phono3py and FourPhonon, phonon Boltzmann transport with three-phonon scattering and randomly sampled four-phonon processes, after a fit of force constants to given forces (28 atoms, 175 three-phonon q-points): 4.6 min on 16 vCPUs (AMD EPYC).", "Together these used 5.3 vCPU-hours."]}}